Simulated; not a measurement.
{"formula": "NdOs4Sb12", "space_group": "Im-3", "property": "shifts of the vibrations at Γ with pressure", "method": {"name": "harmonic modes at Γ, from force constants by perturbation theory in r²SCAN, in cells with 2% less and more volume, with the shape and atoms relaxed", "program": "Our DFT code, with our own scripts for the modes and their slopes", "known_error": "In our only test on a metal, Sb, the slope was nearly twice the measured one, while in 14 insulators without moments, half of 62 measured slopes, all under 10 cm⁻¹ per GPa, were met within 0.4."}, "notes": ["A Grüneisen parameter is −d ln ν/d ln V, and a slope is that times the frequency over the bulk modulus, both at zero pressure and 0 K.", "A line whose frequency is imaginary or zero is given no shift.", "In our tests, two codes' Grüneisen parameters differed by up to 0.15 for lines above 170 cm⁻¹, and mostly by up to 0.4 for those from 90 to 150, and none under 90 was compared. For a line near 90 cm⁻¹ that pressure softens fast, they were −5.9 and −4.4.", "A negative frequency is an imaginary one.", "The k-points can move a metal's low modes far: in our tests a denser mesh raised one by half in one metal, and made a large imaginary one real in another.", "Our tests of these vibrations against measurement had no crystal with a partly filled 4f shell in the core.", "The values leave out spin–orbit coupling.", "The remaining notes are on the crystal's structure and ground state.", "Nd is calculated as trivalent, with its 4f electrons held in the core, so their moment and levels are left out. Its PAW file is pslibrary's, regenerated with an added f projector that was set by agreement with VASP.", "The ground state's values with spin–orbit coupling are our DFT code's without it, plus the changes that VASP finds in r²SCAN, since our DFT code can't add it with our PAW files that hold 4f electrons in the core."], "caution": "Some of these results are doubtful; see the notes after them.", "values": {"highest_mode_slope_cm-1_per_GPa": null, "highest_mode_gruneisen_parameter": null, "least_gruneisen_parameter_of_modes_from_50_cm-1": null, "modes": [{"frequency_cm-1": -21, "symmetry": "Tu", "allowed_in": "infrared", "gruneisen_parameter": null, "slope_cm-1_per_GPa": null, "kinetic_energy_and_motion": "Nd 81%"}, {"frequency_cm-1": 71, "symmetry": "Au", "allowed_in": "neither Raman nor infrared", "gruneisen_parameter": null, "slope_cm-1_per_GPa": null, "kinetic_energy_and_motion": "Os 72%, Sb 28%"}, {"frequency_cm-1": 89, "symmetry": "Tu", "allowed_in": "infrared", "gruneisen_parameter": null, "slope_cm-1_per_GPa": null, "kinetic_energy_and_motion": "Sb 82%"}, {"frequency_cm-1": 95, "symmetry": "Tg", "allowed_in": "Raman", "gruneisen_parameter": null, "slope_cm-1_per_GPa": null, "kinetic_energy_and_motion": "Sb 100%"}, {"frequency_cm-1": 111, "symmetry": "Eu", "allowed_in": "neither Raman nor infrared", "gruneisen_parameter": null, "slope_cm-1_per_GPa": null, "kinetic_energy_and_motion": "Os 64%, Sb 36%"}, {"frequency_cm-1": 112, "symmetry": "Tu", "allowed_in": "infrared", "gruneisen_parameter": null, "slope_cm-1_per_GPa": null, "kinetic_energy_and_motion": "Sb 62%, Os 37%"}, {"frequency_cm-1": 115, "symmetry": "Tg", "allowed_in": "Raman", "gruneisen_parameter": null, "slope_cm-1_per_GPa": null, "kinetic_energy_and_motion": "Sb 100%"}, {"frequency_cm-1": 125, "symmetry": "Eg", "allowed_in": "Raman", "gruneisen_parameter": null, "slope_cm-1_per_GPa": null, "kinetic_energy_and_motion": "Sb 100%"}, {"frequency_cm-1": 135, "symmetry": "Tu", "allowed_in": "infrared", "gruneisen_parameter": null, "slope_cm-1_per_GPa": null, "kinetic_energy_and_motion": "Sb 74%, Os 24%"}, {"frequency_cm-1": 142, "symmetry": "Tu", "allowed_in": "infrared", "gruneisen_parameter": null, "slope_cm-1_per_GPa": null, "kinetic_energy_and_motion": "Sb 53%, Os 46%"}, {"frequency_cm-1": 142, "symmetry": "Ag", "allowed_in": "Raman", "gruneisen_parameter": null, "slope_cm-1_per_GPa": null, "kinetic_energy_and_motion": "Sb 100%"}, {"frequency_cm-1": 166, "symmetry": "Eg", "allowed_in": "Raman", "gruneisen_parameter": null, "slope_cm-1_per_GPa": null, "kinetic_energy_and_motion": "Sb 100%"}, {"frequency_cm-1": 168, "symmetry": "Tu", "allowed_in": "infrared", "gruneisen_parameter": null, "slope_cm-1_per_GPa": null, "kinetic_energy_and_motion": "Os 69%, Sb 30%; stretches Os–Sb"}, {"frequency_cm-1": 170, "symmetry": "Tg", "allowed_in": "Raman", "gruneisen_parameter": null, "slope_cm-1_per_GPa": null, "kinetic_energy_and_motion": "Sb 100%; stretches Os–Sb"}, {"frequency_cm-1": 171, "symmetry": "Ag", "allowed_in": "Raman", "gruneisen_parameter": null, "slope_cm-1_per_GPa": null, "kinetic_energy_and_motion": "Sb 100%"}, {"frequency_cm-1": 175, "symmetry": "Tu", "allowed_in": "infrared", "gruneisen_parameter": null, "slope_cm-1_per_GPa": null, "kinetic_energy_and_motion": "Sb 70%, Os 29%"}, {"frequency_cm-1": 189, "symmetry": "Au", "allowed_in": "neither Raman nor infrared", "gruneisen_parameter": null, "slope_cm-1_per_GPa": null, "kinetic_energy_and_motion": "Sb 72%, Os 28%; stretches Os–Sb"}, {"frequency_cm-1": 202, "symmetry": "Tg", "allowed_in": "Raman", "gruneisen_parameter": null, "slope_cm-1_per_GPa": null, "kinetic_energy_and_motion": "Sb 100%; stretches Os–Sb"}, {"frequency_cm-1": 203, "symmetry": "Tu", "allowed_in": "infrared", "gruneisen_parameter": null, "slope_cm-1_per_GPa": null, "kinetic_energy_and_motion": "Sb 56%, Os 44%; stretches Os–Sb"}, {"frequency_cm-1": 205, "symmetry": "Eu", "allowed_in": "neither Raman nor infrared", "gruneisen_parameter": null, "slope_cm-1_per_GPa": null, "kinetic_energy_and_motion": "Sb 64%, Os 36%; stretches Os–Sb"}], "bulk_modulus_GPa": 110}, "structure": {"cell": {"a": 9.362}, "sites": [["Nd", "2a", 0, 0, 0], ["Os", "8c", 0.25, 0.25, 0.25], ["Sb", "24g", 0, 0.1565, 0.3396]], "relaxed_in": "r²SCAN", "starting_structure": "a calculated one from the Materials Project"}, "ground_state": {"method": "r²SCAN", "program": "our DFT code", "energy_above_hull_meV_per_atom": 0, "magnetic_order_without_4f_moments": "none"}, "notes_on_the_results": {"notes": ["If it's really a metal, free electrons largely hide the infrared lines.", "An imaginary frequency means that in r²SCAN the crystal would distort along that vibration. Moving the atoms along the vibration at 21i cm⁻¹ would lower the space group to Imm2 or R3, or further, depending on how its components are combined.", "No shift counts as a value, since the structure is unstable as calculated.", "Its harmonic spectrum, by frozen waves, has a mode of 23i cm⁻¹ at Γ, so the crystal may distort at 0 K, and all of this is for the undistorted structure.", "The remaining notes are on the crystal's structure and ground state.", "The ground state's Fermi level lies about 0.6 eV below a gap of about 0.4 eV, with 1 hole between them for every 17 atoms."]}, "run_times": {"this_property": ["Our DFT code, r²SCAN relaxation in a fixed cell, 3 runs (17 atoms, 6×6×6 k-mesh): from 17 s to 37 s (both of those: 4 steps) on 16 vCPUs (Intel Xeon), summing to 80 s.", "Our DFT code, r²SCAN DFPT Γ-point phonons with their ground state, 3 runs (17 atoms, 6×6×6 k-mesh): 26 to 34 min each on 16 vCPUs (Intel Xeon), summing to 86 min.", "Together these used 23 vCPU-hours."]}}